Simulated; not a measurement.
{"material": "YPt₃ on AlGaN₂(0001)", "family": "contacts to nitride semiconductors", "design": {"semiconductor": "AlGaN2", "face": "(0001)", "contact": "YPt3"}, "name": "YPt₃ on AlGaN₂(0001)", "semiconductor": "AlGaN2", "semiconductor_face": "(0001)", "contact": "YPt3", "contact_structure": "relaxed from COD 1537937", "contact_space_group": "Pm-3m", "spin": "none, so any magnetic order is left out", "terminating_element": null, "segregated_element": null, "method": "Periodic cells of alternating semiconductor and contact, each with two interfaces and its own orientation of the contact, which takes the strain. The learned potential PET-MAD chose each cell's endings and arrangement. Our DFT code then relaxed all but the semiconductor's middle in r²SCAN (PAW, 480 eV). A barrier joins r²SCAN's Fermi level to the bulk's HSE06 band edges through the electrostatic potential in that middle, with spin–orbit coupling in the valence edge. It is the named face's, and the interface energy is the mean of that face's and the opposite one's. The interface energy is against the bulk semiconductor and the strained contact, whose strain energy is the learned potential's, at the chemical potentials given, which are in the middle of any range that is left free, and against the pure element for any added atoms. That with no reservoir has each cell at the potentials that favour it least, of those that the two crystals allow with the difference between the two mixed elements held as given. A relaxation has settled once its forces are under 0.12 eV/Å and the next step promises under 0.03 eV, or once they are under 0.35 eV/Å and two steps have gained under 0.03 eV.", "check_against_measurements": {"summary": "This method failed its comparison with measurements on such contacts. Against published electron barriers of 13 contacts on GaN and AlN, it was 1.16 eV off (root mean square), though studies of n-type and p-type layers differ by more than that among themselves. Within one study, the difference between two contacts was 1.00 eV off, which is worse than the 0.42 eV of predicting none. AlGaN₂, BN, most compounds and interface energies are unchecked. That comparison came before the search was made to favour stoichiometric faces, and a rerun of most of its cases was still worse than predicting none. The calculated gaps of GaN and AlN are 3.15 and 5.61 eV, against a measured 3.43 (Liu et al., MRS Proceedings) and 6.02 (Physical Review B 82, 075208, 2010). So these values are this method's, and aren't known to be a real contact's.", "properties": {}}, "notes": ["with one cell, the barrier is that of the arrangement found, and another search could give a different one", "across this face the ordered alloy is a stack of pure planes, and each face is tried with only three of its four endings, so which parent compound's layer the contact meets, and a surplus of up to a plane, needn't be a preference", "on this polar face the barrier is rough, as the potential's slope in the semiconductor's middle is followed in a straight line to the face", "every interface is clean and at 0 K; the search lets the outer 3 to 4 Å of each crystal mix, which for a reactive metal can take up most or all of the contact, as that may be only 11 Å thick", "the search is short and can miss the lowest arrangement, and the barriers have no image lowering or band bending", "the k-mesh is shifted to leave out the zone's centre, so states at a band's very edge aren't sampled; a negative barrier means that the Fermi level lies in the band, and its size is rough", "VASP supplied the band edges' small steps from the k-mesh to the true extrema, and the spin–orbit shift", "the two mixed elements' chemical potentials differ as the energies of formation of AlN and GaN do, or as nearly as the contact allows", "in choosing the cells, any more or less N than a stoichiometric face has was priced at whichever end of the semiconductor's range of chemical potentials favours it least", "AlGaN₂ is an ordered crystal, which stands for the alloy with equal parts", "the search could add or remove outer atoms, so the element that meets the contact needn't be the one that usually ends this face"], "electron_barrier_eV": 2.07, "hole_barrier_eV": 2.11, "hse06_band_gap_eV": 4.18, "interface_energy_J_per_m2": 1.2, "interface_energy_with_no_reservoir_J_per_m2": 2.52, "values_are": "means over the cells", "cells_without_a_result": 0, "barrier_standard_error_eV": 0.27, "barrier_standard_error_is": "from the 0.27 eV by which such a contact's cells usually scatter", "chemical_potentials_against_the_elements_eV": {"Al": -2.6, "Ga": -0.65, "N": -0.65, "Y": -2.14, "Pt": -0.71}, "cells": [{"contact_face": "(110)", "contact_strains_percent": [2.4, -6.0], "area_angstrom2": 68.5, "formula": "Al32Ga41N72Pt36Y17", "electron_barrier_eV": 2.07, "hole_barrier_eV": 2.11, "interface_energy_J_per_m2": 1.2, "rough_electron_barrier_at_the_opposite_face_eV": 1.44, "k_mesh": [6, 2, 1], "largest_force_eV_per_angstrom": 0.1, "relaxation_settled": true, "thickest_mixed_layer_angstrom": 0.3, "contact_atoms": 53, "contact_atoms_over_3.6_angstrom_from_the_semiconductors": 40, "structure_from_the_learned_potential": {"lattice_angstrom": [[0.0, 5.448, 0.0], [-12.582, 0.0, 0.0], [5.995, 2.211, 37.922]], "species": ["Pt", "Y", "Y", "Pt", "Pt", "Y", "Pt", "Pt", "Pt", "Pt", "Pt", "Pt", "Y", "Y", "Y", "Y", "Y", "N", "N", "N", "N", "N", "N", "N", "N", "Ga", "Ga", "Ga", "Ga", "Ga", "Ga", "Ga", "Ga", "N", "N", "N", "N", "N", "N", "N", "N", "Al", "Al", "Al", "Al", "Al", "Al", "Al", "Al", "N", "N", "N", "N", "N", "N", "N", "N", "Ga", "Ga", "Ga", "Ga", "Ga", "Ga", "Ga", "Ga", "N", "N", "N", "N", "N", "N", "N", "N", "Al", "Al", "Al", "Al", "Al", "Al", "Al", "Al", "N", "N", "N", "N", "N", "N", "N", "N", "Ga", "Ga", "Ga", "Ga", "Ga", "Ga", "Ga", "Ga", "N", "N", "N", "N", "N", "N", "N", "N", "Al", "Al", "Al", "Al", "Al", "Al", "Al", "Al", "N", "N", "N", "N", "N", "N", "N", "N", "Ga", "Ga", "Ga", "Ga", "Ga", "Ga", "Ga", "Ga", "Al", "Al", "N", "N", "N", "Al", "N", "N", "N", "Al", "N", "N", "Al", "Al", "Al", "Al", "N", "N", "Ga", "Ga", "N", "N", "N", "Ga", "Ga", "Ga", "N", "Ga", "N", "N", "Ga", "Ga", "Pt", "Y", "Ga", "Y", "Pt", "Y", "Pt", "Pt", "Pt", "Pt", "Pt", "Pt", "Pt", "Pt", "Y", "Pt", "Pt", "Y", "Y", "Pt", "Pt", "Pt", "Pt", "Pt", "Pt", "Y", "Y", "Y", "Pt", "Pt", "Pt", "Pt", "Pt", "Pt", "Pt", "Pt", "Pt"], "cartesian_positions_angstrom": [[-11.009, 3.542, -15.783], [-6.832, 0.81, -15.768], [-2.61, 0.81, -15.758], [-6.772, 3.532, -15.726], [-2.663, 3.532, -15.726], [-11.011, 0.812, -15.662], [-0.558, 2.245, -14.337], [-8.883, 2.244, -14.337], [-4.723, 2.148, -14.315], [-4.722, 4.914, -14.323], [-0.601, 4.83, -14.319], [-8.835, 4.829, -14.319], [-11.01, 3.557, -12.782], [-2.994, 3.575, -12.6], [-6.442, 3.572, -12.594], [-8.214, 0.841, -12.068], [-1.222, 0.842, -12.065], [-4.721, 2.765, -10.732], [-6.384, 5.385, -10.699], [-3.056, 5.385, -10.702], [-7.847, 2.687, -10.615], [-1.593, 2.688, -10.614], [-11.01, 2.799, -10.531], [0.01, 0.031, -10.426], [-9.449, 0.032, -10.427], [-4.719, 4.567, -9.985], [-6.233, 1.778, -9.924], [-3.206, 1.778, -9.926], [-11.01, 4.596, -9.779], [-7.886, 4.473, -9.792], [-1.554, 4.472, -9.793], [-12.525, 1.889, -9.77], [-9.494, 1.888, -9.771], [-4.718, 4.544, -7.998], [-6.278, 1.802, -7.964], [-3.159, 1.802, -7.965], [-7.855, 4.523, -7.876], [-1.581, 4.523, -7.876], [-9.436, 1.836, -7.851], [0.0, 1.836, -7.851], [-11.009, 4.549, -7.84], [-4.718, 2.729, -7.364], [-3.163, 5.443, -7.34], [-6.274, 5.442, -7.339], [-9.431, 0.003, -7.288], [-0.006, 0.003, -7.288], [-1.595, 2.711, -7.301], [-7.841, 2.711, -7.3], [-11.009, 2.743, -7.255], [-9.429, 0.002, -5.416], [-11.01, 2.725, -5.394], [-6.282, 5.45, -5.456], [-7.85, 2.72, -5.428], [-3.156, 5.45, -5.456], [-4.719, 2.729, -5.474], [-0.01, 0.002, -5.416], [-1.589, 2.72, -5.429], [-11.01, 4.548, -4.742], [-12.591, 1.818, -4.743], [-7.853, 4.541, -4.754], [-9.428, 1.818, -4.743], [-4.719, 4.537, -4.76], [-6.279, 1.814, -4.757], [-1.585, 4.541, -4.754], [-3.158, 1.814, -4.757], [-11.009, 4.54, -2.798], [-12.582, 1.816, -2.798], [-7.864, 4.54, -2.798], [-9.436, 1.816, -2.798], [-4.718, 4.54, -2.798], [-6.291, 1.816, -2.798], [-1.573, 4.54, -2.798], [-3.145, 1.816, -2.798], [-9.436, 0.0, -2.226], [-11.009, 2.724, -2.226], [-6.291, 5.448, -2.226], [-7.864, 2.724, -2.226], [-3.145, 5.448, -2.226], [-4.718, 2.724, -2.226], [0.0, 0.0, -2.226], [-1.573, 2.724, -2.226], [-9.436, 0.0, -0.334], [-11.009, 2.724, -0.334], [-6.291, 5.448, -0.334], [-7.864, 2.724, -0.334], [-3.145, 5.448, -0.334], [-4.718, 2.724, -0.334], [0.0, 0.0, -0.334], [-1.573, 2.724, -0.334], [-11.009, 4.54, 0.334], [-12.582, 1.816, 0.334], [-7.864, 4.54, 0.334], [-9.436, 1.816, 0.334], [-4.718, 4.54, 0.334], [-6.291, 1.816, 0.334], [-1.573, 4.54, 0.334], [-3.145, 1.816, 0.334], [-11.009, 4.54, 2.3], [-12.582, 1.816, 2.3], [-7.864, 4.54, 2.3], [-9.436, 1.816, 2.3], [-4.718, 4.54, 2.3], [-6.291, 1.816, 2.3], [-1.573, 4.54, 2.3], [-3.145, 1.816, 2.3], [-9.436, 0.0, 2.872], [-11.009, 2.724, 2.872], [-6.291, 5.448, 2.872], [-7.864, 2.724, 2.872], [-3.145, 5.448, 2.872], [-4.718, 2.724, 2.872], [0.0, 0.0, 2.872], [-1.573, 2.724, 2.872], [-9.438, 0.003, 4.782], [-11.005, 2.737, 4.782], [-6.303, 5.439, 4.762], [-7.874, 2.733, 4.78], [-3.147, 5.435, 4.756], [-4.727, 2.727, 4.773], [0.008, -0.001, 4.772], [-1.563, 2.729, 4.771], [-11.006, 4.55, 5.456], [-12.57, 1.813, 5.422], [-7.869, 4.549, 5.451], [-9.441, 1.816, 5.441], [-4.727, 4.553, 5.42], [-6.306, 1.802, 5.403], [-1.568, 4.551, 5.424], [-3.142, 1.804, 5.38], [-12.591, 5.467, 8.01], [-6.288, 5.448, 8.026], [-3.142, 1.786, 7.325], [-12.57, 1.812, 7.391], [-6.304, 1.781, 7.36], [-9.432, 5.469, 8.038], [-9.436, 1.819, 7.421], [-1.568, 4.552, 7.403], [-4.728, 4.553, 7.397], [-1.587, 2.711, 7.865], [-11.007, 4.56, 7.458], [-7.864, 4.555, 7.448], [-4.72, 2.702, 7.816], [-3.148, -0.001, 7.971], [-11.012, 2.728, 7.973], [-7.844, 2.718, 7.933], [-1.64, 2.676, 9.717], [-4.716, 2.657, 9.645], [-4.682, 4.356, 10.521], [-1.601, 4.409, 10.52], [-3.152, -0.032, 9.926], [-11.03, 2.734, 9.868], [-7.782, 2.698, 9.806], [-11.028, 4.546, 10.593], [-7.88, 4.436, 10.636], [-0.087, 1.921, 10.556], [-9.428, 5.492, 10.011], [-3.193, 1.831, 10.504], [-0.039, 5.482, 9.986], [-6.276, 5.424, 10.057], [-9.386, 1.941, 10.589], [-6.2, 1.876, 10.564], [-1.354, 2.996, 12.73], [-5.17, 5.711, 13.247], [-11.233, 3.234, 12.906], [-9.337, 5.713, 13.31], [-4.236, 2.924, 12.623], [-0.629, 5.697, 13.302], [-8.528, 3.031, 12.796], [-7.168, 1.646, 14.726], [-7.149, 4.382, 14.724], [-2.927, 4.373, 14.576], [-2.904, 1.589, 14.609], [-11.31, 1.709, 14.88], [-11.309, 4.504, 15.031], [-5.004, 5.731, 16.142], [-0.908, 3.031, 16.175], [-9.164, 5.773, 16.281], [-0.903, 5.76, 16.24], [-4.994, 3.004, 16.096], [-9.172, 3.041, 16.233], [-2.953, 1.66, 17.669], [-7.07, 1.667, 17.684], [-11.325, 1.666, 17.72], [-2.956, 4.382, 17.667], [-7.07, 4.382, 17.679], [-11.322, 4.369, 17.78], [-5.014, 5.749, 19.178], [-9.187, 5.749, 19.214], [-0.854, 5.748, 19.211], [-5.01, 3.026, 19.169], [-9.185, 3.024, 19.195], [-0.852, 3.023, 19.169], [-2.933, 4.375, 20.651], [-7.096, 4.376, 20.652], [-11.308, 4.383, 20.651], [-2.935, 1.672, 20.657], [-7.097, 1.671, 20.657], [-11.31, 1.667, 20.637]]}, "structure_relaxed_in_r2scan": {"lattice_angstrom": [[0.0, 5.448, 0.0], [-12.582, 0.0, 0.0], [5.986, 2.198, 37.897]], "species": ["Pt", "Y", "Y", "Pt", "Pt", "Y", "Pt", "Pt", "Pt", "Pt", "Pt", "Pt", "Y", "Y", "Y", "Y", "Y", "N", "N", "N", "N", "N", "N", "N", "N", "Ga", "Ga", "Ga", "Ga", "Ga", "Ga", "Ga", "Ga", "N", "N", "N", "N", "N", "N", "N", "N", "Al", "Al", "Al", "Al", "Al", "Al", "Al", "Al", "N", "N", "N", "N", "N", "N", "N", "N", "Ga", "Ga", "Ga", "Ga", "Ga", "Ga", "Ga", "Ga", "N", "N", "N", "N", "N", "N", "N", "N", "Al", "Al", "Al", "Al", "Al", "Al", "Al", "Al", "N", "N", "N", "N", "N", "N", "N", "N", "Ga", "Ga", "Ga", "Ga", "Ga", "Ga", "Ga", "Ga", "N", "N", "N", "N", "N", "N", "N", "N", "Al", "Al", "Al", "Al", "Al", "Al", "Al", "Al", "N", "N", "N", "N", "N", "N", "N", "N", "Ga", "Ga", "Ga", "Ga", "Ga", "Ga", "Ga", "Ga", "Al", "Al", "N", "N", "N", "Al", "N", "N", "N", "Al", "N", "N", "Al", "Al", "Al", "Al", "N", "N", "Ga", "Ga", "N", "N", "N", "Ga", "Ga", "Ga", "N", "Ga", "N", "N", "Ga", "Ga", "Pt", "Y", "Ga", "Y", "Pt", "Y", "Pt", "Pt", "Pt", "Pt", "Pt", "Pt", "Pt", "Pt", "Y", "Pt", "Pt", "Y", "Y", "Pt", "Pt", "Pt", "Pt", "Pt", "Pt", "Y", "Y", "Y", "Pt", "Pt", "Pt", "Pt", "Pt", "Pt", "Pt", "Pt", "Pt"], "cartesian_positions_angstrom": [[-11.009, 3.546, -15.801], [-6.831, 0.814, -15.784], [-2.611, 0.814, -15.769], [-6.765, 3.535, -15.731], [-2.676, 3.536, -15.729], [-11.01, 0.816, -15.653], [-0.569, 2.246, -14.339], [-8.868, 2.246, -14.338], [-4.723, 2.147, -14.306], [-4.722, 4.931, -14.325], [-0.605, 4.833, -14.317], [-8.831, 4.834, -14.316], [-11.009, 3.538, -12.824], [-2.982, 3.576, -12.653], [-6.456, 3.573, -12.65], [-8.204, 0.839, -12.096], [-1.227, 0.84, -12.095], [-4.718, 2.765, -10.68], [-6.378, 5.392, -10.659], [-3.058, 5.392, -10.662], [-7.837, 2.686, -10.586], [-1.598, 2.686, -10.588], [-11.009, 2.79, -10.534], [0.003, 0.029, -10.42], [-9.438, 0.028, -10.421], [-4.718, 4.568, -9.988], [-6.232, 1.782, -9.924], [-3.204, 1.782, -9.925], [-11.008, 4.588, -9.809], [-7.876, 4.473, -9.8], [-1.559, 4.473, -9.801], [-12.531, 1.884, -9.786], [-9.487, 1.883, -9.787], [-4.718, 4.546, -7.97], [-6.281, 1.803, -7.942], [-3.155, 1.803, -7.942], [-7.857, 4.525, -7.864], [-1.58, 4.525, -7.865], [-9.438, 1.835, -7.851], [0.001, 1.835, -7.85], [-11.009, 4.547, -7.846], [-4.718, 2.73, -7.364], [-3.163, 5.443, -7.339], [-6.274, 5.443, -7.339], [-9.434, 0.002, -7.302], [-0.003, 0.002, -7.302], [-1.592, 2.712, -7.305], [-7.844, 2.712, -7.305], [-11.009, 2.743, -7.267], [-9.43, 0.001, -5.412], [-11.009, 2.724, -5.391], [-6.283, 5.449, -5.439], [-7.852, 2.719, -5.418], [-3.152, 5.449, -5.439], [-4.718, 2.729, -5.456], [-0.006, 0.0, -5.412], [-1.584, 2.719, -5.418], [-11.009, 4.546, -4.75], [-12.588, 1.816, -4.75], [-7.855, 4.54, -4.76], [-9.429, 1.816, -4.75], [-4.718, 4.537, -4.764], [-6.28, 1.813, -4.762], [-1.581, 4.54, -4.76], [-3.156, 1.813, -4.762], [-11.009, 4.54, -2.798], [-12.582, 1.816, -2.798], [-7.864, 4.54, -2.798], [-9.436, 1.816, -2.798], [-4.718, 4.54, -2.798], [-6.291, 1.816, -2.798], [-1.573, 4.54, -2.798], [-3.145, 1.816, -2.798], [-9.436, 0.0, -2.226], [-11.009, 2.724, -2.226], [-6.291, 5.448, -2.226], [-7.864, 2.724, -2.226], [-3.145, 5.448, -2.226], [-4.718, 2.724, -2.226], [0.0, 0.0, -2.226], [-1.573, 2.724, -2.226], [-9.436, 0.0, -0.334], [-11.009, 2.724, -0.334], [-6.291, 5.448, -0.334], [-7.864, 2.724, -0.334], [-3.145, 5.448, -0.334], [-4.718, 2.724, -0.334], [0.0, 0.0, -0.334], [-1.573, 2.724, -0.334], [-11.009, 4.54, 0.334], [-12.582, 1.816, 0.334], [-7.864, 4.54, 0.334], [-9.436, 1.816, 0.334], [-4.718, 4.54, 0.334], [-6.291, 1.816, 0.334], [-1.573, 4.54, 0.334], [-3.145, 1.816, 0.334], [-11.009, 4.54, 2.3], [-12.582, 1.816, 2.3], [-7.864, 4.54, 2.3], [-9.436, 1.816, 2.3], [-4.718, 4.54, 2.3], [-6.291, 1.816, 2.3], [-1.573, 4.54, 2.3], [-3.145, 1.816, 2.3], [-9.436, 0.0, 2.872], [-11.009, 2.724, 2.872], [-6.291, 5.448, 2.872], [-7.864, 2.724, 2.872], [-3.145, 5.448, 2.872], [-4.718, 2.724, 2.872], [0.0, 0.0, 2.872], [-1.573, 2.724, 2.872], [-9.436, 0.004, 4.774], [-11.001, 2.735, 4.773], [-6.299, 5.439, 4.752], [-7.871, 2.734, 4.771], [-3.142, 5.434, 4.747], [-4.723, 2.726, 4.764], [0.009, 0.0, 4.764], [-1.561, 2.728, 4.762], [-11.004, 4.55, 5.46], [-12.567, 1.813, 5.427], [-7.866, 4.55, 5.454], [-9.437, 1.816, 5.448], [-4.724, 4.555, 5.421], [-6.304, 1.8, 5.406], [-1.565, 4.55, 5.427], [-3.138, 1.801, 5.384], [-12.587, 5.467, 8.017], [-6.289, 5.449, 8.038], [-3.137, 1.787, 7.317], [-12.569, 1.816, 7.383], [-6.3, 1.785, 7.35], [-9.429, 5.47, 8.049], [-9.434, 1.823, 7.416], [-1.567, 4.554, 7.391], [-4.724, 4.559, 7.382], [-1.585, 2.714, 7.879], [-11.004, 4.563, 7.442], [-7.864, 4.554, 7.433], [-4.714, 2.707, 7.82], [-3.145, -0.001, 7.985], [-11.009, 2.734, 7.989], [-7.838, 2.719, 7.949], [-1.637, 2.685, 9.722], [-4.705, 2.668, 9.631], [-4.684, 4.359, 10.54], [-1.589, 4.425, 10.544], [-3.146, -0.025, 9.928], [-11.019, 2.742, 9.869], [-7.767, 2.7, 9.808], [-11.025, 4.562, 10.629], [-7.88, 4.44, 10.661], [-0.077, 1.924, 10.573], [-9.419, 5.494, 9.993], [-3.199, 1.834, 10.503], [-0.035, 5.487, 9.958], [-6.281, 5.421, 10.028], [-9.376, 1.94, 10.607], [-6.175, 1.875, 10.584], [-1.356, 2.998, 12.727], [-5.181, 5.684, 13.252], [-11.234, 3.224, 12.893], [-9.361, 5.706, 13.307], [-4.246, 2.888, 12.62], [-0.628, 5.698, 13.304], [-8.536, 3.027, 12.805], [-7.184, 1.627, 14.715], [-7.174, 4.363, 14.719], [-2.933, 4.35, 14.549], [-2.915, 1.573, 14.597], [-11.316, 1.694, 14.875], [-11.319, 4.48, 15.031], [-5.019, 5.708, 16.138], [-0.917, 3.021, 16.169], [-9.178, 5.754, 16.267], [-0.904, 5.751, 16.226], [-5.004, 2.984, 16.088], [-9.184, 3.022, 16.241], [-2.958, 1.649, 17.643], [-7.08, 1.652, 17.67], [-11.338, 1.643, 17.709], [-2.966, 4.367, 17.636], [-7.075, 4.364, 17.665], [-11.33, 4.354, 17.785], [-5.019, 5.735, 19.143], [-9.187, 5.737, 19.193], [-0.876, 5.738, 19.188], [-5.015, 3.011, 19.153], [-9.189, 3.01, 19.179], [-0.873, 3.013, 19.144], [-2.947, 4.369, 20.639], [-7.103, 4.371, 20.64], [-11.318, 4.385, 20.634], [-2.951, 1.658, 20.645], [-7.098, 1.659, 20.643], [-11.32, 1.66, 20.607]]}}], "notes_on_the_results": {"notes": ["the search could add or remove atoms at the chemical potentials given, as if from a reservoir, and the interface energy includes what that gained; had the two crystals been their only source, with pure elements left over or the alloy's proportions shifted, the same cells would give 2.52 J/m², or less if those elements reacted in turn"]}, "run_times": ["structure search with the learned potential PET-MAD, 2 runs (71 to 198 atoms): 373 to 1,147 s each on 16 vCPUs (AMD EPYC).", "r²SCAN relaxation in our DFT code (198 atoms): 598 s on 16 vCPUs (AMD EPYC).", "r²SCAN single point in our DFT code (198 atoms): 1,395 s on 16 vCPUs (AMD EPYC)."]}